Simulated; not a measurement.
{"series": "Ni(CH3N(CH2)CH2CH(CH3)O)* → Ni* + CH3N(CH2)CH2CH(CH3)O*, on the clean faces of conductors", "what_changes": "the face", "about": "These values are gathered from the members' own records, and the series may have further members that aren't given here. A pair of members is compared in the methods that have both. The methods disagree on it if two put it in opposite orders, each by more than any stated margin, and it's otherwise too close to tell if one is within that margin. Signs are counted likewise. A percentage is null where the mean size is within the margin. Agreement between methods doesn't show that they're right.", "quantities": [{"quantity": "the reaction's energy, in eV", "methods_and_checks": ["Plane-wave PAW DFT. rev-vdW-DF2 made the structures and vibrations, from starts that learned potentials proposed, and r²SCAN+rVV10, optB88-vdW and RPBE are single points on those structures. optB88-vdW is close kin to rev-vdW-DF2, so their agreement shows little, and RPBE has no dispersion, so it binds large fragments too weakly. A star marks what is adsorbed. Each fragment is alone in its cell on a clean face, where a film that grows is crowded and rough. Energies are electronic, with no zero-point energy unless they say so. Against 9 binding energies of H, O and small molecules on Ru, Rh and Ir, derived from measurements, the mean absolute error was 0.33 eV (29% of the mean size) in rev-vdW-DF2, 0.49 (43%) in r²SCAN+rVV10, 0.33 (29%) in optB88-vdW and 0.29 (25%) in RPBE. In rev-vdW-DF2, all of them were too strong. RPBE's error is mostly that of NH₃ and two alkanes, which it binds too weakly or not at all. In rev-vdW-DF2, 7 differences between them of over 0.2 eV (0.61 on average) were 25% off, and 100% had the right sign. So rev-vdW-DF2 missed our pass mark (0.2 eV and 25%, with differences under 50% off and 85% right in sign). Trends between faces are barely tested. No measured case had a halogen, a precursor or a large ligand, or was on Mo or a compound. In all 26 whole reactions that were checked against tabulated enthalpies (of metal halides, carbonyls and RuO₄), all four methods put the way from the gaseous precursor to the film too far uphill, by a mean 1.6 to 1.9 eV a molecule (47% to 57% of the mean size). Their spread doesn't show this error, and how it's shared among the steps is unknown."], "members": [{"member": "Ni(111)", "rev-vdW-DF2": 0.32, "r²SCAN+rVV10": 0.25, "optB88-vdW": 0.33, "RPBE": 0.61}, {"member": "δ-Ni₂Si(100)", "rev-vdW-DF2": -0.24, "r²SCAN+rVV10": -0.22, "optB88-vdW": -0.26, "RPBE": -0.2}], "agreement": {"margin": 0.05, "all methods but RPBE": {"on_each_member's_sign": {"agree": 2, "disagree": 0}, "on_each_pair's_order": {"agree": 1, "disagree": 0}}, "all methods": {"on_each_member's_sign": {"agree": 2, "disagree": 0}, "on_each_pair's_order": {"agree": 1, "disagree": 0}}, "r²SCAN+rVV10 against rev-vdW-DF2": {"on_each_member's_sign": {"agree": 2, "disagree": 0}, "on_each_pair's_order": {"agree": 1, "disagree": 0}, "mean_difference": -0.025, "mean_absolute_difference_as_percent_of_the_mean_size": 16.1, "mean_absolute_difference_in_changes_between_members_as_percent_of_their_mean_size": 16.1}, "optB88-vdW against rev-vdW-DF2": {"on_each_member's_sign": {"agree": 2, "disagree": 0}, "on_each_pair's_order": {"agree": 1, "disagree": 0}, "mean_difference": -0.005, "mean_absolute_difference_as_percent_of_the_mean_size": 5.4, "mean_absolute_difference_in_changes_between_members_as_percent_of_their_mean_size": 5.4}, "RPBE against rev-vdW-DF2": {"on_each_member's_sign": {"agree": 2, "disagree": 0}, "on_each_pair's_order": {"agree": 1, "disagree": 0}, "mean_difference": 0.165, "mean_absolute_difference_as_percent_of_the_mean_size": 58.9, "mean_absolute_difference_in_changes_between_members_as_percent_of_their_mean_size": 44.6}}}, {"quantity": "the barrier, as the rise from the reactants to the highest of them, the top and the products, in eV", "methods_and_checks": ["Plane-wave PAW DFT. rev-vdW-DF2 made the structures and vibrations, from starts that learned potentials proposed, and r²SCAN+rVV10, optB88-vdW and RPBE are single points on those structures. optB88-vdW is close kin to rev-vdW-DF2, so their agreement shows little, and RPBE has no dispersion, so it binds large fragments too weakly. A star marks what is adsorbed. Each fragment is alone in its cell on a clean face, where a film that grows is crowded and rough. Energies are electronic, with no zero-point energy unless they say so. Against 15 barriers of small molecules on Ru, Rh, Ir and NiAl, derived from measurements (three are those of functionals that match molecular beams, one of them RPBE), the mean absolute error was 0.41 eV (46% of the mean size) in rev-vdW-DF2, 0.50 (55%) in r²SCAN+rVV10, 0.35 (39%) in optB88-vdW and 0.16 (18%) in RPBE. On average rev-vdW-DF2 put the 7 from the gas 0.56 eV (77%) too low, the 5 splittings on the surface 0.29 eV (31%) too low and the 3 recombinations 0.28 eV (22%) too high. In rev-vdW-DF2, 29 differences between them of over 0.2 eV (0.87 on average) were 58% off, and 86% had the right sign. So rev-vdW-DF2 missed our pass mark (0.2 eV and 25%, with differences under 50% off and 85% right in sign). RPBE met it. Trends between faces are barely tested. No measured case had a halogen, a precursor or a large ligand, or was on Mo or a silicide. In all 26 whole reactions that were checked against tabulated enthalpies (of metal halides, carbonyls and RuO₄), all four methods put the way from the gaseous precursor to the film too far uphill, by a mean 1.6 to 1.9 eV a molecule (47% to 57% of the mean size). Their spread doesn't show this error, and how it's shared among the steps is unknown."], "members": [{"member": "Ni(111)", "rev-vdW-DF2": 0.71, "r²SCAN+rVV10": 0.56, "optB88-vdW": 0.71, "RPBE": 1.07}, {"member": "δ-Ni₂Si(100)", "rev-vdW-DF2": 0.96, "r²SCAN+rVV10": 1.06, "optB88-vdW": 1.02, "RPBE": 0.98}], "agreement": {"margin": 0.05, "all methods but RPBE": {"on_each_member's_sign": {"agree": 2, "disagree": 0}, "on_each_pair's_order": {"agree": 1, "disagree": 0}}, "all methods": {"on_each_member's_sign": {"agree": 2, "disagree": 0}, "on_each_pair's_order": {"agree": 0, "disagree": 1}}, "r²SCAN+rVV10 against rev-vdW-DF2": {"on_each_member's_sign": {"agree": 2, "disagree": 0}, "on_each_pair's_order": {"agree": 1, "disagree": 0}, "mean_difference": -0.025, "mean_absolute_difference_as_percent_of_the_mean_size": 15.0, "mean_absolute_difference_in_changes_between_members_as_percent_of_their_mean_size": 100.0}, "optB88-vdW against rev-vdW-DF2": {"on_each_member's_sign": {"agree": 2, "disagree": 0}, "on_each_pair's_order": {"agree": 1, "disagree": 0}, "mean_difference": 0.03, "mean_absolute_difference_as_percent_of_the_mean_size": 3.6, "mean_absolute_difference_in_changes_between_members_as_percent_of_their_mean_size": 24.0}, "RPBE against rev-vdW-DF2": {"on_each_member's_sign": {"agree": 2, "disagree": 0}, "on_each_pair's_order": {"agree": 0, "disagree": 1}, "mean_difference": 0.19, "mean_absolute_difference_as_percent_of_the_mean_size": 22.8, "mean_absolute_difference_in_changes_between_members_as_percent_of_their_mean_size": 136.0}}}]}